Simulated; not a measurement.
{"material": "amorphous ZrO₂", "defect": "W in place of Zr", "method": "These results are calculated by density functional theory, in the hybrid HSE06 unless a key names another functional. The film is modelled by 6 periodic cells, with no surface, which were chosen from 12 for a low energy and a wide gap. First the learned potential PET-MAD-S 1.6 quenched them from the melt at about 70 K/ps, with springs to keep hot anions from pairing. r²SCAN then aged each by keeping whichever of over 100 local disturbances lowered it, and r²SCAN+rVV10 relaxed it to zero stress. Plain r²SCAN then relaxed its atoms once more. Each site is a random Zr atom of a cell. The film only relaxes about the defect, and isn't melted or annealed with it, so an impurity that was there during growth may be bonded otherwise. Our plane-wave PAW DFT code relaxed each charge at fixed volume and spin, first in r²SCAN (500 eV) from distorted starts and from the neighbouring charges' structures, and then in HSE06 (450 eV) from the best of those, at Γ. Spin–orbit coupling and zero-point motion are left out. Charged cells have Kumagai and Oba's correction, and vertical levels that of Gake et al., both in our own code, with the film's dielectric constants from perturbation theory in r²SCAN, at Γ in one to three of its cells.", "known_error": "In our tests, mostly on vacancies, H and main-group guests in oxides and nitrides, a site's thermodynamic level in HSE06 moved by 0.05 eV in VASP at the same structures (root mean square), by 0.2 in a cell four times as large, and by 0.2 with 60% more starts, which moved a mean of six sites by 0.1. Most hardly moved, and a few by 1 eV or more. Those starts moved HSE06's vertical levels by 0.4 eV, and formation energies in both HSE06 and r²SCAN by 0.2, apart from two sites in Si₃N₄. Where we compared them, HSE06's gaps of such cells lay from about 1.5 eV under measured ones (SiO₂ and AlN) to about 1 over (Nb₂O₅), so whether a level near an edge is in a real film's gap isn't settled.", "check_against_measurements": "In HSE06, eleven vertical levels in amorphous oxides were 0.9 eV from measured absorption, photoemission and detrapping energies (root mean square), which misses our bar of 0.6, though an absorption also has the attraction that these leave out. The error in a change was 1.2 eV, against 2.1 for predicting none. HSE06's thermodynamic levels in two silicate glasses failed against redox potentials in melts: under 80% of pairs were in order, and changes were worse than predicting none. A melt compensates each charge and these cells don't, and the errors follow the defect's charge, by about 1 eV for each unit.", "definitions": "A level is the Fermi level at which two relaxed charges are equal in energy, whatever barrier lies between them. A vertical level keeps the atoms of its first charge, and has no attraction between electron and hole. Each method's edges are its own highest filled and lowest empty levels of the same cell with nothing added. They can be tail states, and they and the film's own traps can lie on the miscoordinated atoms that a fast quench leaves. U is the level at which a charge gains an electron less that at which it loses one. It is given only at sites where every carrier is on or beside the defect, and the spin on the W changes in both steps with no bond between anions made or broken, so its mean needn't be the difference of the mean levels. A carrier counts as spread if under about half of it lies in a sphere of 15 atoms' volume. So small a cell can't hold a shallow, hydrogen-like state. A state with no unpaired electron is spin-restricted. Each method has its own state of each charge, which is the lowest that it found, except that one with a spread carrier has to be 0.7 eV lower to count, and one with a carrier trapped elsewhere 0.5 eV. Charges that weren't tried can be lower, as the film itself can trap further carriers. A bond is any contact within 0.45 Å of the covalent radii's sum that no third atom bridges at over 80°. Formation energies have the Fermi level at the method's own valence edge, and exchange atoms with bcc W and ω-Zr. They leave out what the glass itself gained, where undoing the defect shows a gain. If the W held all the change, its formal valence would be the charge plus 4. An atom's spin or share is that in its Voronoi cell.", "charges_tried": ["+2", "+1", "0", "−1"], "site": "6 of 6", "place_angstrom": [4.16, 8.17, 3.35], "bonds_of_the_Zr_that_was_there_in_r2scan": "O at 1.98, O at 2.10, O at 2.12, O at 2.13, O at 2.21, O at 2.22 Å", "the_host_cells_atoms_by_number_of_bonds_in_r2scan": {"O": {"2": 3, "3": 46, "4": 23}, "Zr": {"5": 1, "6": 15, "7": 19, "8": 1}}, "structure_before_relaxing_made_from_the_r2scan_host": {"lattice_angstrom": [[10.994, 0.081, 0.074], [0.081, 10.905, 0.126], [0.074, 0.126, 11.398]], "positions_angstrom": {"O1": [4.86, 6.27, 2.72], "O2": [1.33, 9.78, 9.16], "O3": [1.56, 4.63, 2.19], "O4": [8.63, 9.08, 5.44], "O5": [1.15, 8.59, 0.86], "O6": [3.17, 3.55, 7.18], "O7": [1.29, 1.63, 1.76], "O8": [3.25, 0.79, 4.55], "O9": [8.78, 1.88, 11.35], "O10": [1.94, 6.89, 8.3], "O11": [4.23, 0.2, 7.14], "O12": [4.74, 4.0, 4.58], "O13": [1.36, 8.25, 5.72], "O14": [10.68, 7.02, 3.38], "O15": [9.12, 9.49, 0.29], "O16": [6.85, 5.17, 5.95], "O17": [9.93, 2.84, 2.06], "O18": [4.96, 5.86, 8.53], "O19": [7.55, 9.6, 9.31], "O20": [2.74, 5.62, 5.71], "O21": [7.05, 10.8, 6.62], "O22": [7.15, 7.21, 10.56], "O23": [6.08, 8.7, 4.34], "O24": [2.41, 1.27, 8.63], "O25": [8.53, 10.79, 3.04], "O26": [8.61, 3.41, 7.22], "O27": [5.68, 0.13, 3.44], "O28": [7.58, 5.42, 1.07], "O29": [0.25, 1.06, 4.26], "O30": [7.29, 3.99, 10.38], "O31": [9.87, 10.48, 9.27], "O32": [3.7, 9.11, 5.3], "O33": [3.99, 8.4, 8.26], "O34": [10.1, 6.32, 1.08], "O35": [4.88, 6.81, 5.82], "O36": [9.74, 4.17, 11.08], "O37": [2.22, 6.03, 0.09], "O38": [5.79, 3.35, 7.77], "O39": [5.4, 1.76, 5.48], "O40": [8.26, 4.4, 3.23], "O41": [3.13, 10.69, 11.05], "O42": [10.56, 3.95, 4.82], "O43": [4.65, 7.76, 10.76], "O44": [3.84, 3.52, 2.21], "O45": [0.65, 4.57, 8.17], "O46": [1.56, 3.14, 10.99], "O47": [7.77, 1.54, 8.84], "O48": [0.28, 0.12, 0.01], "O49": [0.97, 2.34, 6.91], "O50": [8.19, 2.13, 5.07], "O51": [9.76, 0.25, 6.69], "O52": [10.43, 7.45, 10.1], "O53": [6.68, 10.76, 0.66], "O54": [9.17, 5.47, 8.89], "O55": [4.88, 5.27, 11.4], "O56": [10.93, 6.08, 6.26], "O57": [7.51, 7.74, 2.2], "O58": [3.2, 4.48, 9.71], "O59": [2.13, 3.36, 4.54], "O60": [9.99, 8.19, 7.39], "O61": [2.49, 6.91, 3.2], "O62": [8.65, 6.5, 4.8], "O63": [4.62, 2.54, 10.69], "O64": [10.85, 9.64, 4.29], "O65": [10.77, 2.22, 9.39], "O66": [2.59, 9.57, 2.97], "O67": [6.43, 2.47, 2.07], "O68": [5.2, 10.3, 9.78], "O69": [3.85, 0.82, 1.68], "O70": [1.78, 10.8, 6.7], "O71": [5.13, 8.7, 1.71], "O72": [6.96, 8.06, 7.41], "Zr73": [1.81, 3.17, 8.94], "Zr74": [4.86, 4.76, 6.45], "Zr75": [8.81, 6.31, 2.68], "Zr76": [0.59, 2.77, 3.28], "Zr77": [10.78, 2.15, 0.3], "Zr78": [8.27, 11.0, 10.63], "Zr79": [2.06, 10.68, 1.35], "Zr80": [8.59, 9.63, 7.56], "Zr81": [4.85, 0.69, 11.36], "Zr82": [5.99, 8.37, 9.26], "Zr83": [1.09, 4.3, 6.12], "Zr84": [8.92, 3.3, 9.26], "Zr85": [1.01, 6.73, 1.73], "Zr86": [5.31, 10.55, 5.5], "Zr87": [2.97, 1.64, 6.38], "Zr88": [1.74, 10.13, 4.79], "Zr89": [10.83, 6.56, 8.28], "Zr90": [9.38, 0.24, 4.6], "Zr91": [8.58, 4.17, 5.24], "Zr92": [4.9, 2.08, 3.3], "Zr93": [6.91, 7.29, 5.61], "Zr94": [7.09, 1.93, 6.89], "Zr95": [8.93, 6.11, 10.81], "Zr96": [6.99, 9.75, 2.47], "Zr97": [0.28, 0.51, 7.99], "Zr98": [10.95, 9.33, 10.79], "Zr99": [10.35, 7.87, 5.25], "Zr100": [8.01, 3.36, 1.32], "Zr101": [3.33, 10.3, 8.94], "Zr102": [2.94, 4.11, 0.49], "Zr103": [3.01, 7.53, 6.56], "Zr104": [3.26, 4.99, 3.58], "Zr105": [5.44, 4.09, 9.67], "Zr106": [3.37, 6.56, 9.74], "Zr107": [5.81, 6.78, 0.9], "W108": [4.16, 8.17, 3.35]}}, "gap_in_hse06_ev": 5.24, "gap_in_r2scan_ev": 4.07, "levels": [{"charges": "+2/+1", "above_valence_edge_in_hse06_ev": 2.9, "below_conduction_edge_in_hse06_ev": 2.34, "above_valence_edge_in_r2scan_ev": 2.28}, {"charges": "+1/0", "above_valence_edge_in_hse06_ev": 3.58, "below_conduction_edge_in_hse06_ev": 1.66, "above_valence_edge_in_r2scan_ev": 2.88}, {"charges": "0/−1", "above_valence_edge_in_hse06_ev": 4.3, "below_conduction_edge_in_hse06_ev": 0.94, "above_valence_edge_in_r2scan_ev": 3.52}], "vertical_levels": [{"from_charge": "+2", "to_charge": "+1", "above_valence_edge_in_hse06_ev": 3.86, "below_conduction_edge_in_hse06_ev": 1.38}, {"from_charge": "+1", "to_charge": "+2", "above_valence_edge_in_hse06_ev": 1.92, "below_conduction_edge_in_hse06_ev": 3.32}, {"from_charge": "+1", "to_charge": "0", "above_valence_edge_in_hse06_ev": 4.52, "below_conduction_edge_in_hse06_ev": 0.72}, {"from_charge": "0", "to_charge": "+1", "above_valence_edge_in_hse06_ev": 2.56, "below_conduction_edge_in_hse06_ev": 2.68}, {"from_charge": "−1", "to_charge": "0", "above_valence_edge_in_hse06_ev": 3.36, "below_conduction_edge_in_hse06_ev": 1.88}], "u_by_charge_in_hse06_ev": {"+1": 0.67, "0": 0.72}, "states_in_hse06": [{"charge": "+2", "unpaired_electrons": 0, "lowest_of_the_charges_tried_at_fermi_levels": "below 2.90 eV", "formation_energy_in_r2scan_ev": 0.9, "correction_included_in_hse06_ev": 0.35, "bonds_of_the_added_W": "O at 1.79, O at 1.91, O at 1.93, O at 1.96, O at 2.02, O at 2.05 Å", "unpaired_electrons_tried_in_either_method": [0], "starts": {"HSE06": 1, "r²SCAN": 6}, "largest_force_ev_per_angstrom": 0.028, "relaxed_positions_of_atoms_that_moved_over_0.15_angstrom": {"O1": [4.87, 6.47, 2.88], "O23": [5.92, 8.59, 4.26], "O32": [3.71, 8.97, 5.13], "O35": [4.86, 6.74, 5.97], "O61": [2.6, 7.03, 3.23], "O66": [2.74, 9.5, 2.94], "O71": [4.94, 8.75, 1.82]}}, {"charge": "+1", "unpaired_electrons": 1, "carriers": "on or beside the defect", "lowest_of_the_charges_tried_at_fermi_levels": "above 2.90 eV and below 3.58 eV", "formation_energy_in_r2scan_ev": 3.19, "correction_included_in_hse06_ev": 0.09, "bonds_of_the_added_W": "O at 1.89, O at 1.93, O at 2.00, O at 2.00, O at 2.05, O at 2.09 Å", "atoms_with_most_spin": [{"atom": "W108", "spin": 0.71}], "unpaired_electrons_tried_in_either_method": [1], "starts": {"HSE06": 1, "r²SCAN": 6}, "largest_force_ev_per_angstrom": 0.016, "relaxed_positions_of_atoms_that_moved_over_0.15_angstrom": {"O23": [5.92, 8.59, 4.28], "O32": [3.7, 9.0, 5.17], "O35": [4.89, 6.74, 6.03]}}, {"charge": "0", "unpaired_electrons": 2, "carriers": "on or beside the defect", "lowest_of_the_charges_tried_at_fermi_levels": "above 3.58 eV and below 4.30 eV", "formation_energy_in_r2scan_ev": 6.07, "bonds_of_the_added_W": "O at 1.95, O at 1.95, O at 2.04, O at 2.08, O at 2.12, O at 2.26 Å", "atoms_with_most_spin": [{"atom": "W108", "spin": 1.41}, {"atom": "O71", "spin": 0.11, "from_the_added_atom_angstrom": 1.9, "bonds": "W at 1.95, Zr at 2.19, Zr at 2.24 Å"}], "other_minima": [{"uncorrected_energy_over_this_in_hse06_ev": 0.42, "unpaired_electrons": 0}], "unpaired_electrons_tried_in_either_method": [0, 2], "starts": {"HSE06": 2, "r²SCAN": 10}, "largest_force_ev_per_angstrom": 0.039, "relaxed_positions_of_atoms_that_moved_over_0.15_angstrom": {"O32": [3.68, 9.01, 5.19], "O35": [4.92, 6.76, 6.03]}}, {"charge": "−1", "unpaired_electrons": 3, "carriers": "on or beside the defect", "lowest_of_the_charges_tried_at_fermi_levels": "above 4.30 eV", "formation_energy_in_r2scan_ev": 9.59, "correction_included_in_hse06_ev": 0.06, "bonds_of_the_added_W": "O at 2.05, O at 2.07, O at 2.11, O at 2.12, O at 2.15, O at 2.22 Å", "atoms_with_most_spin": [{"atom": "W108", "spin": 1.99}, {"atom": "O71", "spin": 0.13, "from_the_added_atom_angstrom": 2.1, "bonds": "W at 2.07, Zr at 2.10, Zr at 2.19 Å"}, {"atom": "O61", "spin": 0.12, "from_the_added_atom_angstrom": 2.1, "bonds": "Zr at 2.02, W at 2.05, Zr at 2.12 Å"}], "other_minima": [{"uncorrected_energy_over_this_in_hse06_ev": 0.12, "unpaired_electrons": 1}], "unpaired_electrons_tried_in_either_method": [1, 3], "starts": {"HSE06": 2, "r²SCAN": 11}, "largest_force_ev_per_angstrom": 0.017, "relaxed_positions_of_atoms_that_moved_over_0.15_angstrom": {"O35": [4.95, 6.74, 6.07], "O61": [2.48, 6.97, 3.03]}}]}